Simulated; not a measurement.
{"formula": "Ag2HF3", "space_group": "P-1", "property": "refractive index and optical absorption", "method": {"name": "r²SCAN by independent particles, moved to HSE06's gap, without excitons, local fields, phonons or spin–orbit coupling", "program": "dft", "known_error": "In our tests on 54 crystals with direct gaps over 1.2 eV, it missed the refractive index measured below the gap by 3% on average, while Abbe numbers were about a quarter too high, and absorption near the edge was often only half the measured."}, "notes": ["The onsets share the error of HSE06's gap. In our tests on 80 compounds of Cu or Ag, HSE06 missed the measured gap by 0.35 eV on average, and was usually too narrow.", "The remaining notes are on the crystal's structure and ground state.", "r²SCAN puts Cu's and Ag's filled d levels too high, so such a compound's gap is typically 1 to 2 eV too narrow, and can close."], "caution": "Some of these results are doubtful; see the notes after them.", "values": {"refractive_index_at_long_wavelengths": 1.73, "electronic_permittivity": 3.0, "refractive_index_at_589_nm": 1.77, "refractive_index_at_589_nm_by_polarisation": {"at 31° from c": 1.71, "at 32° from a": 1.77, "at 13° from b": 1.82}, "birefringence_at_long_wavelengths": 0.089, "birefringence_at_589_nm": 0.104, "abbe_number": null, "onset_of_direct_absorption_at_1_per_μm_eV": 3.2, "onset_above_band_gap_eV": 0.71, "onset_of_direct_absorption_at_10_per_μm_eV": 5.03, "direct_absorption_at_589_nm_per_μm": 0, "efficiency_of_an_ideal_solar_cell_0.5_μm_thick_by_direct_absorption_percent": 2.4}, "structure": {"cell": {"a": 4.693, "b": 4.873, "c": 7.193, "alpha": 84.16, "beta": 72.69, "gamma": 74.08}, "sites": [["Ag", "2i", 0.0414, 0.2198, 0.0951], ["Ag", "2i", 0.2526, 0.2488, 0.4956], ["H", "2i", 0.4062, 0.727, 0.1928], ["F", "2i", 0.21, 0.7466, 0.5963], ["F", "2i", 0.2385, 0.6167, 0.1919], ["F", "2i", 0.4139, 0.1319, 0.8123]], "relaxed_in": "r²SCAN", "starting_structure": "a calculated one from the Alexandria database"}, "ground_state": {"method": "r²SCAN", "program": "dft", "energy_above_hull_meV_per_atom": 38, "magnetic_order": "none"}, "notes_on_the_results": {"notes": ["Every transition is moved up by 1.37 eV, which makes the least direct gap 2.92 eV, as in HSE06. The band gap in HSE06 is 2.49 eV, and without phonons nothing is absorbed between the two.", "The transition across r²SCAN's least direct gap, at Γ, is forbidden or nearly so: its Kane energy 2|p|²/m is under 0.01 eV. The first transition at that point whose mean Kane energy is 1 eV or more lies 2.81 eV higher.", "Some polarisation reaches 1 per μm at 3.09 eV, and at 3.60 eV all of them do, a spread of 0.51 eV. The first polarisation lies at 7° from a and the last nearly perpendicular to the ab plane, 84° apart.", "The mean index rises by 0.0312 from 656 to 486 nm, for an Abbe number of 24.6, which doesn't count, since with phonons the crystal would absorb some of that light across its indirect gap.", "Sunlight (AM1.5G) offers 6.4 mA/cm² above the band gap of 2.49 eV, of which a film 500 nm thick on a mirror, with no reflection at its front, absorbs 1.2 by direct transitions. With only the radiative loss of a perfect absorber with that gap, a film's efficiency would be 2.4%. With so indirect a gap a real film also absorbs with a phonon's help, as silicon does, and could be far more efficient.", "Spin–orbit coupling, which is left out, narrows the least direct gap by 0.11 eV, and may move the onsets by as much."]}, "run_times": {"this_property": ["HSE06 single point with band energies (12 atoms, 120 k-points, bands at 4 k-points): 19 s on 16 vCPUs (AMD EPYC).", "r²SCAN single point with independent-particle optics (12 atoms, 120 k-points, 95 bands, k·p interpolation between the k-points): 32 s on 4 vCPUs (AMD EPYC).", "r²SCAN single point with independent-particle optics (12 atoms, 120 k-points, 1 k-point for the optics, 18 empty bands): 16 s on 4 vCPUs (AMD EPYC).", "Together these used 8.3 vCPU-minutes."]}}